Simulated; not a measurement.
{"formula": "Ba4Ga4SnSe12", "space_group": "P-42_1c", "property": "the gap and the moments in a hybrid functional", "method": {"name": "a hybrid functional, starting from the crystal as relaxed in r²SCAN+rVV10", "program": "dft", "settings": {"hybrid": "r2SCANh"}, "run_in": "r²SCANh", "as_run": ["The DFT code calculated the crystal as relaxed in r²SCAN+rVV10, with no atom moved, in r²SCANh, which has 10% exact exchange at every range, with the rest of exchange and correlation from r²SCAN."], "in_general": "Bands and any moments are made self-consistent in the hybrid from the ground state's magnetic order, with atoms held and without spin–orbit coupling. The less a crystal screens, the more exact exchange it needs. In our tests against 125 nonmagnetic solids' measured gaps, HSE06 was mostly nearer where PBE0 gave under 5 eV, which averaged 0.5 too wide. PBE0 was nearer above. Beyond 6.5 eV both fell short. The DFT code gives the levels and the moments, and our own scripts find the band edges among them."}, "notes": ["The DFT code calculated the crystal as relaxed in r²SCAN+rVV10, with no atom moved, in r²SCANh, which has 10% exact exchange at every range, with the rest of exchange and correlation from r²SCAN."], "structure": {"cell": {"a": 13.663, "c": 6.487}, "sites": [["Ba", "8e", 0.0207, 0.3062, 0.4534], ["Ga", "8e", 0.1431, 0.7556, 0.9477], ["Sn", "2a", 0, 0, 0], ["Se", "8e", 0.0138, 0.6417, 0.9559], ["Se", "8e", 0.0919, 0.8947, 0.7422], ["Se", "8e", 0.1961, 0.794, 0.2924]], "relaxed_in": "r²SCAN+rVV10", "starting_structure": "a measured one from the Crystallography Open Database"}, "values": {"band_gap_by_r²SCANh_in_eV": 2.5}, "notes_on_the_results": {"notes": ["Band gap (r²SCANh): 2.50 eV, direct, at Γ. r²SCAN+rVV10's own gap is 1.93 eV, and direct."]}, "run_times": {"this_calculation": ["r²SCANh single point with band energies (42 atoms, 4 k-points, bands at 6 k-points): 3.1 min on 32 vCPUs (Intel Xeon)."]}}